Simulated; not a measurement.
{"formula": "LaPdAuGe2", "space_group": "P4/nmm", "property": "surface energy and work function", "of": {"face": "(1 0 0)", "termination": "LaPdAuGe2, with LaPdAuGe2 at 2.21 Å beneath it as cut"}, "method": {"name": "r²SCAN on a slab", "program": "dft", "known_error": "In our r²SCAN tests, work functions were 0.2 eV too low on average and up to 0.7 (37 faces of 16 crystals), and five elements' mean surface energies within 21% of measurement; compounds' are untested."}, "notes": ["The surface stress is rough: in our test on one face of a metal, it went from 0.8 to 1.9 N/m with the mesh and the thickness.", "The cut breaks 13.2 La–Ge (3.33 to 3.36 Å), 8.8 La–Pd (3.39 Å), 4.4 Au–Au (3.13 Å), 4.4 Au–Ge (2.66 Å), 4.4 La–Au (3.43 Å) and 4.4 Pd–Ge (2.52 Å) bonds per nm², for the two new faces together.", "The slab is bare and stoichiometric. A learned potential (PET-OMat) chose its cut and starting positions, from which r²SCAN relaxed it. A reconstruction may have been missed, and no other thickness was tried.", "The values leave out spin–orbit coupling."], "structure": {"origin_choice": 2, "cell": {"a": 4.427, "c": 10.278}, "sites": [["La", "2c", 0.25, 0.25, 0.2546], ["Pd", "2c", 0.25, 0.25, 0.6179], ["Au", "2a", 0.75, 0.25, 0], ["Ge", "2b", 0.75, 0.25, 0.5], ["Ge", "2c", 0.25, 0.25, 0.8573]], "relaxed_in": "r²SCAN", "starting_structure": "a guess, made by putting other elements into another crystal's structure, and relaxing or resizing it with learned potentials", "slab": {"atoms": 30, "thickness_A": 13.3, "surface_cell": {"a": 4.43, "b": 10.28, "gamma": 90.0}}}, "values": {"surface_energy_J_per_m2": 1.11, "work_function_eV": 4.06, "tensile_surface_stress_averaged_over_directions_N_per_m": 2.4, "outer_atoms_move_out_from_slab_middle_A": {"La": -0.15, "Pd": 0.01, "Au": 0.02, "Ge": 0.08}}, "ground_state": {"method": "r²SCAN", "program": "dft", "energy_above_hull_meV_per_atom": 0, "magnetic_order": "none"}, "run_times": {"this_property": ["The learned potential PET-OMat, first guess at the structure, which DFT may not use (10 atoms): 11 s on 4 vCPUs (AMD EPYC).", "The learned potential PET-OMat, screening and relaxations of candidate slabs, 3 runs (at most 112 atoms): from 31 s (1 face) to 5.4 min (13 faces) on 16 vCPUs (AMD EPYC), summing to 6.8 min.", "r²SCAN relaxation in a fixed cell, 4 runs (cell with vacuum): from 35 s (20 atoms, 81 k-points, 6 steps) to 2.4 min (40 atoms, 36 k-points, 5 steps) on 16 vCPUs (Intel Xeon), summing to 6.2 min.", "r²SCAN single point, 8 runs: from 11 s (10 atoms, 1,183 k-points) to 91 s (40 atoms, 81 k-points, cell with vacuum) on 16 vCPUs, summing to 5.3 min.", "Together these used 4.9 vCPU-hours.", "These runs were for 4 cuts of its faces together."]}}